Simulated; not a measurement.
{"step": "H in the O vacancy → the vacancy + H on a nearby anion, in a cell of charge +1", "site": "a vacancy of O", "place": "5.4 Å into the amorphous HfO₂ from interface 1, amorphous La₂O₃ under amorphous HfO₂", "stack": "amorphous La₂O₃ on amorphous HfO₂", "series": ["the step H in the O vacancy → the vacancy + H on a nearby anion, in a cell of charge +1, at the O vacancy of amorphous HfO₂ in a stack of amorphous La₂O₃ on amorphous HfO₂, by its depth at interface 1, amorphous La₂O₃ under amorphous HfO₂"], "model": "The clean cell has 210 atoms and is 11.0 × 11.0 Å in the plane. It repeats 13 Å of amorphous La₂O₃ and 12 Å of amorphous HfO₂, with no vacuum. The periodic stack has 13 Å of amorphous La₂O₃ and 12 Å of amorphous HfO₂, with two abrupt interfaces and no hydrogen. Both glasses were melted and quenched together, with walls to keep their cations from mixing, on the learned potential NEP89, and then annealed on the learned potential PET-MAD, while a restraint kept the layers from polarising along the normal. This one was chosen from 8 that r²SCAN relaxed, by their energies, gaps, built-in fields and odd coordinations. r²SCAN aged it by keeping whichever of 280 local disturbances lowered it, and relaxed its atoms and its period at a fixed area. It is one model of many possible local structures.", "method": "Plane-wave PAW DFT in our DFT code, with waves that fade out about a cutoff of 510 eV and end at 561, the one k-point (¼, ¼, ¼) and 0.01 eV of Gaussian smearing. A model of springs sketched routes for this step, with its possible partners and the sides from which they meet. A learned potential followed those, and proposed 2 routes. The meta-GGA r²SCAN took a single point at each one's top, and relaxed the ends of each, with all atoms free in a fixed lattice. It ran a climbing-image nudged elastic band of five inner images on 2 of them, and the one with about the lowest top is given, with a preference for the named bonds and for low ends. The screened hybrid HSE06 then relaxed that route's ends and band again. The values in the double range-separated hybrid HISS are single points on HSE06's structures. A charge's periodic images are removed by this study's own solution of Komsa and Pasquarello's model for layered dielectrics. A band edge is the bulk's in the same functional, lined up by the potential in its layer. Every functional's start, top and end were solved with a search for lower electronic states. This is one step at one site of one model, and another mechanism can be lower. The energies have no vibrations, tunnelling or temperature.", "known_errors": "Against 10 measured activation energies of H₂'s reaction with dangling bonds and of the H's loss, with zero-point terms, HSE06 was 0.35 eV off on average (16% of their size). That missed our marks, but beat predicting no change between like cases. The others' mean misses were: HISS 0.36 eV (17%), r²SCAN 0.39 eV (18%). At the Si and Ge of a channel, its barriers counted from H₂ in the gas were on average 0.33 eV too low (21%), and its energies to free an H atom 0.48 eV too high (18%). Some of the measured barriers count from H₂ dissolved in the oxide, which could move that first error by 0.1 eV (6%) either way. Those are all in Si, SiGe, SiC or SiO₂, and no other material's, passivant's or step's energy was checked. In 162 cases drawn at random, a wider search from another seed found a top over 0.1 eV lower in r²SCAN for 11, by up to 1.05 eV (65% of its barrier). In 124 cases, VASP's r²SCAN barrier on the same structures differed by 0.01 eV on average (0.9%).", "notes": ["In HSE06 and r²SCAN the top still has the end's bonds unstretched. They change between other images, where a top of their own wasn't climbed, and could be higher.", "The two paths differ in whether La28–O64 changes, so some of the functionals' spread may come from that."], "conventions": "The reaction energy is the end's less the start's. Each is this route's own local minimum, with the reactants or the products side by side, and their lowest form can lie well under it. Atoms keep their numbers in the clean stack, but for added ones and the site's own H, which follow those, and z runs across the layers. Each near atom is given in one periodic image, so a bond may cross the cell's edge. An IAO charge is an atom's charge in our DFT code's intrinsic atomic orbitals. This thin cell's gap is wider than the bulk's, so it can hold a carrier on atoms that it would leave in a thick layer.", "bonds_in_HSE06": {"broken": ["La28–O64", "Hf92–O194", "Hf93–H211"], "formed": ["La26–O64", "La35–O80", "O152–H211"]}, "barrier_eV": {"HSE06": 3.36, "HISS": 3.54, "r²SCAN": 3.45}, "reverse_barrier_eV": {"HSE06": 0.7, "HISS": 0.78, "r²SCAN": 0.68}, "reaction_energy_eV": {"HSE06": 2.66, "HISS": 2.76, "r²SCAN": 2.77}, "agreement_of_the_functionals": {"spread_of_the_barrier": "0.18 eV, or 5% of HSE06's barrier", "all_give_the_reaction_energy_one_sign": true}, "paths": {"HSE06": {"distance_along_it_angstrom": [0.0, 1.12, 2.2, 3.37, 4.39, 5.37, 6.2], "uncorrected_energy_eV": [0.0, 0.01, 0.27, 1.94, 3.36, 2.81, 2.67], "lengths_angstrom": {"La26–O64": [3.45, 2.76, 2.72, 2.68, 2.67, 2.67, 2.69], "La28–O64": [3.03, 3.74, 3.77, 3.81, 3.81, 3.82, 3.8], "La35–O80": [3.23, 2.91, 2.96, 2.95, 2.91, 2.86, 2.86], "Hf92–O194": [2.42, 3.09, 3.55, 3.59, 3.56, 3.48, 3.15], "Hf93–H211": [2.03, 2.07, 1.99, 1.83, 2.16, 2.91, 3.05], "Hf106–H211": [2.02, 2.04, 1.94, 1.86, 2.18, 2.32, 2.23], "O152–H211": [2.36, 2.35, 2.37, 1.77, 0.98, 0.98, 1.01]}}, "r²SCAN": {"distance_along_it_angstrom": [0.0, 1.05, 2.01, 3.18, 4.29, 5.2, 6.05], "uncorrected_energy_eV": [0.0, 0.01, 0.25, 1.9, 3.45, 2.9, 2.77], "lengths_angstrom": {"La26–O64": [3.21, 2.68, 2.67, 2.68, 2.68, 2.68, 2.7], "La35–O80": [3.19, 2.89, 2.93, 2.9, 2.87, 2.82, 2.85], "Hf92–O194": [2.47, 3.18, 3.54, 3.57, 3.55, 3.48, 3.13], "Hf93–H211": [2.03, 2.05, 1.99, 1.82, 2.26, 2.96, 3.07], "Hf106–H211": [2.01, 2.02, 1.94, 1.85, 2.19, 2.31, 2.23], "O152–H211": [2.38, 2.36, 2.37, 1.8, 0.98, 0.99, 1.02]}}}, "hydrogen's_vibrations_in_r²SCAN": {"moving_atoms_with_all_others_held": ["H211"], "harmonic_modes_per_cm": {"start": [774, 1177, 1451], "top": ["510i", 716, 3338], "end": [964, 1206, 2554]}, "zero_point_energy_to_add_eV": {"barrier": {"H": 0.04, "D": 0.029}, "reverse_barrier": {"H": -0.042, "D": -0.029}, "reaction_energy": {"H": 0.082, "D": 0.058}}}, "rates": {"about": "Estimates as (kT/h) exp(−barrier/kT), with any zero-point term above, and with no entropy or tunnelling. They are for atoms that already lie as at that end, so the supply of a reactant isn't in them. A barrier under 0.15 eV has none, nor has a path with no top between its ends, or an end that is held or that lies over a dip. The isotope ratio is from the harmonic partition functions of the modes above. An error of 0.1 eV is a factor of 18 at 125 °C, and of 6 at 400 °C.", "forward at 125 °C": {"log10_per_second": {"HSE06": -30.1, "HISS": -32.4, "r²SCAN": -31.3}, "spread_in_decades": 2.3, "rate_over_that_with_D_for_every_moving_H": 0.7}, "forward at 400 °C": {"log10_per_second": {"HSE06": -12.3, "HISS": -13.7, "r²SCAN": -13.0}, "spread_in_decades": 1.4, "rate_over_that_with_D_for_every_moving_H": 1.0}, "reverse at 125 °C": {"log10_per_second": {"HSE06": 4.6, "HISS": 3.6, "r²SCAN": 4.8}, "spread_in_decades": 1.2, "rate_over_that_with_D_for_every_moving_H": 1.4}, "reverse at 400 °C": {"log10_per_second": {"HSE06": 8.2, "HISS": 7.6, "r²SCAN": 8.4}, "spread_in_decades": 0.8, "rate_over_that_with_D_for_every_moving_H": 1.3}}, "electrons_in_HSE06": {"gap of amorphous La₂O₃, eV": 4.72, "start": {"iao_charges": {"H211": -0.3, "Hf93": 1.45, "Hf106": 1.48, "Hf99": 1.56, "O152": -0.77}, "localised orbitals over the valence edge of amorphous La₂O₃": [{"eV": 4.86, "spin": "both", "filling": 0.0, "largest_shares": {"Hf106": 0.12, "Hf97": 0.07, "Hf93": 0.06, "H211": 0.05}}]}, "top": {"iao_charges": {"H211": 0.26, "Hf93": 1.15, "Hf106": 1.29, "Hf99": 1.53, "O152": -0.77}, "localised orbitals over the valence edge of amorphous La₂O₃": [{"eV": 2.35, "spin": "both", "filling": 1.0, "largest_shares": {"Hf93": 0.26, "H211": 0.18, "Hf106": 0.17, "O152": 0.06}}, {"eV": 4.62, "spin": "both", "filling": 0.0, "largest_shares": {"Hf106": 0.17, "Hf102": 0.07, "H211": 0.07, "Hf93": 0.05}}]}, "end": {"iao_charges": {"H211": 0.36, "Hf93": 1.16, "Hf106": 1.27, "Hf99": 1.49, "O152": -0.76}, "localised orbitals over the valence edge of amorphous La₂O₃": [{"eV": 2.3, "spin": "both", "filling": 1.0, "largest_shares": {"Hf93": 0.32, "Hf106": 0.24, "O172": 0.06, "O133": 0.05}}, {"eV": 4.76, "spin": "both", "filling": 0.0, "largest_shares": {"Hf93": 0.14, "Hf106": 0.14, "Hf102": 0.06, "Hf99": 0.05}}]}}, "ends_in_HSE06": {"start": [{"atom": "H211", "bonds_angstrom": {"Hf106": 2.015, "Hf93": 2.033}, "bond_angles_degrees": [112.0]}, {"atom": "Hf93", "bonds_angstrom": {"O152": 2.013, "O133": 2.016, "O165": 2.018, "H211": 2.033, "O205": 2.055, "O196": 2.236}}, {"atom": "Hf106", "bonds_angstrom": {"H211": 2.015, "O194": 2.083, "O55": 2.089, "O179": 2.163, "O162": 2.191, "O152": 2.247, "O157": 2.265, "O172": 2.559}}, {"atom": "Hf99", "bonds_angstrom": {"O63": 2.042, "O176": 2.075, "O203": 2.091, "O133": 2.102, "O201": 2.131, "O172": 2.168}}, {"atom": "O152", "bonds_angstrom": {"Hf93": 2.013, "Hf106": 2.247, "Hf107": 2.285, "Hf130": 2.661}, "bond_angles_degrees": [91.8, 97.9, 103.8, 103.8, 112.6, 138.8]}], "end": [{"atom": "H211", "bonds_angstrom": {"O152": 1.007, "Hf106": 2.231}, "bond_angles_degrees": [91.8]}, {"atom": "Hf93", "bonds_angstrom": {"O133": 1.95, "O165": 2.011, "O205": 2.058, "O152": 2.134, "O196": 2.579}}, {"atom": "Hf106", "bonds_angstrom": {"O55": 2.09, "O162": 2.143, "O194": 2.161, "O179": 2.208, "H211": 2.231, "O157": 2.311, "O172": 2.334}}, {"atom": "Hf99", "bonds_angstrom": {"O176": 2.07, "O63": 2.081, "O203": 2.086, "O133": 2.103, "O201": 2.162, "O172": 2.214}}, {"atom": "O152", "bonds_angstrom": {"H211": 1.007, "Hf93": 2.134, "Hf107": 2.399, "Hf130": 2.627}, "bond_angles_degrees": [93.7, 94.0, 94.3, 95.2, 145.8, 150.5]}]}, "near_atoms_in_HSE06_angstrom": {"start": {"H211": [-0.55, -1.27, 1.74], "O152": [-0.29, 0.19, -0.1], "Hf93": [-1.23, 0.64, 1.62], "Hf106": [0.93, -1.62, 0.42], "O179": [-0.86, -2.35, -0.54], "O194": [1.24, -1.53, -1.64], "Hf107": [-2.08, -0.66, -1.23], "O205": [0.43, 1.83, 1.87], "O55": [2.33, -0.17, 0.97], "Hf130": [1.13, 2.44, 0.0], "O165": [-2.87, -0.11, 0.7], "O169": [2.25, 1.5, -1.46], "O190": [-1.15, 0.21, -2.82], "O131": [-0.41, 2.79, -1.25], "La35": [1.24, 0.19, -3.33], "O196": [-2.39, 2.46, 1.01], "O133": [-1.22, 0.07, 3.55], "O172": [1.55, -1.91, 2.88], "O151": [-3.13, 1.28, -1.7], "O162": [0.45, -3.59, 1.26], "Hf102": [-1.52, -3.87, 0.84], "O157": [2.63, -3.06, 0.0], "Hf92": [-0.32, -3.12, -2.59], "O176": [1.66, 0.22, 4.24], "Hf99": [0.19, -1.23, 4.42], "O80": [-0.43, 2.77, -4.35], "O177": [-1.46, 3.43, 3.44], "O171": [-2.05, -3.78, 2.81], "O132": [-3.8, 1.44, 3.64], "La26": [-2.22, -1.3, -4.89], "O64": [0.76, 0.27, -5.63], "La28": [3.25, 1.86, -6.3]}, "top, those over 0.1 Å from the start": {"H211": [0.0, 0.0, 0.0], "O152": [-0.48, 0.74, -0.44], "Hf106": [1.16, -1.74, 0.64], "O179": [-0.65, -2.19, -0.58], "O194": [1.76, -1.03, -1.24], "O55": [2.5, -0.2, 1.07], "Hf130": [1.11, 2.54, -0.04], "O190": [-1.34, 0.18, -2.93], "O131": [-0.36, 3.02, -1.36], "La35": [1.03, 0.24, -3.28], "O196": [-2.42, 2.56, 0.93], "O133": [-1.18, -0.03, 3.53], "O172": [1.63, -1.99, 2.82], "O157": [2.72, -3.22, -0.03], "Hf92": [-0.6, -3.36, -2.54], "O176": [1.74, 0.15, 4.24], "O80": [-0.37, 2.6, -4.29], "O64": [0.14, -0.06, -5.57], "La28": [3.3, 1.95, -6.31]}, "end, those over 0.1 Å from the start": {"H211": [0.46, -0.11, -0.88], "O152": [-0.21, 0.31, -0.25], "Hf93": [-1.09, 0.47, 1.68], "Hf106": [1.01, -1.65, 0.63], "O179": [-0.75, -2.29, -0.55], "O194": [1.43, -1.13, -1.43], "O55": [2.43, -0.17, 1.02], "Hf130": [1.17, 2.54, -0.01], "O165": [-2.73, -0.19, 0.73], "La35": [1.15, 0.27, -3.42], "O196": [-2.43, 2.54, 0.93], "O172": [1.67, -1.99, 2.84], "Hf92": [-0.51, -3.33, -2.57], "O80": [-0.32, 2.57, -4.26], "La26": [-2.12, -1.24, -4.9], "O64": [0.18, -0.05, -5.64], "La28": [3.33, 1.96, -6.35]}}, "other_routes_in_r²SCAN": ["Its top lies 0.18 eV over the given one's."], "run_times": ["r²SCAN relaxation in our DFT code (210 atoms): 86 s on 16 vCPUs (AMD EPYC).", "r²SCAN single point with a search for lower states in our DFT code, 4 runs (210 atoms): 409 to 1,750 s each on 16 vCPUs (AMD EPYC, Intel Xeon, Intel Xeon 6975P-C).", "sketches of the reaction's routes from a model of springs: 3 s on 2 vCPUs (AMD EPYC).", "searches for saddles and their ends with a learned potential, and not DFT (210 atoms): 4 s on one shared H100.", "r²SCAN single point in our DFT code, 2 runs (210 atoms): 57 to 90 s each on 16 vCPUs (AMD EPYC).", "r²SCAN relaxation of a reaction's end in our DFT code, 4 runs (210 atoms): 228 to 464 s each on 16 vCPUs (AMD EPYC, Intel Xeon).", "r²SCAN elastic band in our DFT code, 2 runs (210 atoms): 1,472 to 5,764 s each on 16 vCPUs (Intel Xeon).", "HSE06 relaxation in our DFT code (210 atoms): 26 s on one H200.", "HSE06 single point with a search for lower states in our DFT code (210 atoms): 53 s on one H200.", "HSE06 relaxation of a reaction's end in our DFT code, 2 runs (210 atoms): 1,498 to 1,603 s each on 16 vCPUs (AMD EPYC 9755, Intel Xeon).", "HSE06 elastic band in our DFT code (210 atoms): 3,787 s on 32 vCPUs (AMD EPYC).", "HSE06 single point with a search for lower states in our DFT code, 3 runs (210 atoms): 1,610 to 3,813 s each on 32 vCPUs (AMD EPYC, Intel Xeon).", "HISS single point with a search for lower states in our DFT code, 3 runs (210 atoms): 1,478 to 2,242 s each on 32 vCPUs (AMD EPYC).", "HISS single point with a search for lower states in our DFT code (210 atoms): 81 s on one H200.", "r²SCAN displacements of hydrogen in our DFT code, 3 runs (210 atoms): 345 to 558 s each on 16 vCPUs (AMD EPYC, Intel Xeon, Intel Xeon 6975P-C)."]}